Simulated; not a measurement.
{"formula": "LiBiAs2O7", "space_group": "C2", "property": "Bader charges", "method": {"name": "r²SCAN, with Bader's analysis of the density", "program": "our DFT code", "known_error": "In our tests on over 100 crystals, our DFT code's and VASP's mean charges of an element differed by 0.01 e in the median, and by about 0.3 e at most, in perchlorates, where our DFT code's match a calculation with all the electrons."}, "notes": ["A Bader charge is not an oxidation state: in a salt it's usually smaller, and in an alloy it also counts how the atoms share the space.", "Our own script averages the atoms' charges, and gives any maximum of the density on a bond between two like atoms of a non-metal or metalloid to those atoms.", "The values leave out spin–orbit coupling.", "The remaining notes are on the crystal's structure and ground state.", "With spin–orbit coupling a gap in r²SCAN is usually too narrow, so it needn't be nearer the real one than the gap without."], "values": {"mean_charges_e": {"Li": 0.92, "Bi": 2.1, "As": 2.84, "O": -1.24}, "mean_basin_volumes_Å3": {"Li": 3.4, "Bi": 18.0, "As": 7.7, "O": 15.7}}, "structure": {"cell": {"a": 6.845, "b": 8.982, "c": 4.835, "beta": 99}, "sites": [["Li", "2a", 0, 0, 0], ["Bi", "2a", 0, 0.611, 0], ["As", "4c", 0.2326, 0.3191, 0.4157], ["O", "2b", 0, 0.3705, 0.5], ["O", "4c", 0.1212, 0.8072, 0.2721], ["O", "4c", 0.2206, 0.1614, 0.2292], ["O", "4c", 0.2254, 0.9703, 0.7669]], "relaxed_in": "r²SCAN", "starting_structure": "a calculated one from the Alexandria database"}, "ground_state": {"method": "r²SCAN", "program": "our DFT code", "energy_above_hull_meV_per_atom": 44, "magnetic_order": "none"}, "notes_on_the_results": {"notes": ["The remaining notes are on the crystal's structure and ground state.", "Without spin–orbit coupling, a wide gap in r²SCAN of an oxide of Bi is typically within about 10% of the measured edge of absorption."]}, "run_times": {"this_property": ["Our DFT code, r²SCAN single point with Bader charges (11 atoms, 288 k-points): 47 s on 4 vCPUs (Intel Xeon)."]}}